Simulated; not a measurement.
{"formula": "Sr2MnZn3Ge4", "space_group": "P-4m2", "property": "electric field gradients and quadrupole couplings", "method": {"name": "r²SCAN", "program": "dft", "known_error": "In our tests on 74 crystals, none a known magnet or with a U, 83 quadrupole couplings lay typically 10% from the measured ones, but small ones can be far off, and in four salts with nearly degenerate d orbitals Fe's Mössbauer splittings were mostly 1.6 to 3 times too large."}, "notes": ["The gradients are for atoms at rest. Vzz is the tensor's principal value of largest size. A coupling is the size of eQVzz/h, for the isotope's tabulated quadrupole moment Q (Stone, IAEA, INDC(NDS)-0833, 2021). A site's number counts its element's sites in the structure's order.", "The gradients are those of the magnetic state, whose order, uneven filling of the orbitals or slight distortion can give a site a gradient or an asymmetry that the structure's symmetry forbids. Where it makes a site's atoms differ, the largest is given. An NQR line leaves out the hyperfine field of that order, which would split it.", "The remaining notes are on the crystal's structure and ground state.", "r²SCAN can give a metal moments that are too large, or that the real one lacks, and can choose the wrong order."], "caution": "Some of these results are doubtful; see the notes after them.", "values": {"sites": {"Sr": {"Vzz_1e21_V_per_m2": 1.38, "asymmetry": 0.86, "isotope": "87Sr", "quadrupole_coupling_size_MHz": 10.2, "highest_NQR_line_MHz": 1.59}, "Mn": {"Vzz_1e21_V_per_m2": -1.1, "asymmetry": 0.0, "Vzz_axis": "along c", "isotope": "55Mn", "quadrupole_coupling_size_MHz": 8.76, "highest_NQR_line_MHz": 2.63}, "Zn1": {"Vzz_1e21_V_per_m2": -0.12, "asymmetry": 0.0, "isotope": "67Zn", "quadrupole_coupling_size_MHz": 0.349, "highest_NQR_line_MHz": 0.105}, "Zn2": {"Vzz_1e21_V_per_m2": -2.0, "asymmetry": 0.02, "isotope": "67Zn", "quadrupole_coupling_size_MHz": 5.9, "highest_NQR_line_MHz": 1.77}, "Ge1": {"Vzz_1e21_V_per_m2": -13.5, "asymmetry": 0.0, "isotope": "73Ge", "quadrupole_coupling_size_MHz": 63.9, "highest_NQR_line_MHz": 10.6}, "Ge2": {"Vzz_1e21_V_per_m2": -14.2, "asymmetry": 0.0, "isotope": "73Ge", "quadrupole_coupling_size_MHz": 67.3, "highest_NQR_line_MHz": 11.2}, "Ge3": {"Vzz_1e21_V_per_m2": -5.83, "asymmetry": 0.53, "isotope": "73Ge", "quadrupole_coupling_size_MHz": 27.6, "highest_NQR_line_MHz": 4.5}}}, "structure": {"cell": {"a": 4.373, "c": 10.657}, "sites": [["Sr", "2g", 0, 0.5, 0.2557], ["Mn", "1a", 0, 0, 0], ["Zn", "1b", 0.5, 0.5, 0], ["Zn", "2g", 0, 0.5, 0.6311], ["Ge", "1c", 0.5, 0.5, 0.5], ["Ge", "1d", 0, 0, 0.5], ["Ge", "2g", 0, 0.5, 0.8666]], "relaxed_in": "r²SCAN", "starting_structure": "a calculated one from the Alexandria database"}, "ground_state": {"method": "r²SCAN", "program": "dft", "energy_above_hull_meV_per_atom": 9, "magnetic_order": "antiferromagnetic"}, "notes_on_the_results": {"notes": ["By Löwdin's projections, Mn's d orbitals hold 5.47 electrons, and dxy + dx²−y² − (dxz + dyz)/2 − dz² is +0.04, with z along the axis of Vzz. These counts move charge from anions to cations, so they compare only between sites with like neighbours, and to about 0.03 electron. A positive imbalance makes Vzz more positive, but uneven p orbitals, which aren't counted, often outweigh it.", "At Sr, Zn1, Zn2, Ge1, Ge2 and Ge3, a coarser mesh of k-points may change the gradient by up to a quarter, or by 0.04 × 10²¹ V/m² where it is small.", "Where the asymmetry is near 1, Vzz's sign and axis say little."]}, "run_times": {"this_property": ["r²SCAN single point with electric field gradients, 2 runs (20 atoms, spin-polarised): 43 s (256 k-points) and 58 s (484 k-points) on 16 vCPUs (AMD EPYC).", "r²SCAN single point (20 atoms, 256 k-points, spin-polarised): 50 s on 16 vCPUs (AMD EPYC).", "Together these used 40 vCPU-minutes."]}}